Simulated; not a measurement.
{"formula": "Li7NbO6", "space_group": "R3", "property": "piezoelectric response", "method": {"name": "r²SCAN, from the Berry phases and stresses of strained cells, the Born charges and the vibrations at Γ, at 0 K", "program": "dft", "known_error": "In our tests of r²SCAN on three crystals like wurtzite, d₃₃ was 2 to 20% from the measured one, and a soft crystal's coefficients, or those whose electrons' and atoms' parts largely cancel, can be much further off."}, "notes": ["The coefficients are the independent ones of one domain, in Voigt's notation, with x along a and y in the plane of a and b. e is for a held strain, and d for a free crystal.", "The remaining notes are on the crystal's structure and ground state.", "In a wide-gap oxide of Ti, V, Nb, Ta, Mo or W, the gap in r²SCAN is typically 0 to 15% below the measured edge of absorption, by our tests."], "caution": "Some of these results are doubtful; see the notes after them.", "values": {"largest_longitudinal_e_C_per_m2": 0.65, "largest_longitudinal_d_pC_per_N": 6.9, "largest_shear_d_pC_per_N": 13.4, "size_of_hydrostatic_d_pC_per_N": 0.4, "largest_longitudinal_g_mV_m_per_N": 57.2, "largest_thickness_coupling_k2_percent": 2.2, "largest_shear_thickness_coupling_k2_percent": 7.0, "largest_clamped_film_e31f_C_per_m2": 0.86, "largest_harvesting_figure_GPa": 6.5, "e_C_per_m2": {"e11": 0.33, "e14": 0.07, "e15": -0.28, "e22": -0.45, "e31": -0.05, "e33": -0.01}, "d_pC_per_N": {"d11": 3.6, "d14": 1.5, "d15": -5.7, "d22": -4.9, "d31": -0.3, "d33": 0.1}, "elastic_constants_GPa": {"C11": 170, "C12": 63.0, "C13": 65.7, "C33": 190, "C44": 79.8, "C14": 9.5, "C15": 12.2}}, "structure": {"cell": {"a": 5.516, "c": 14.576}, "sites": [["Li", "3a", 0, 0, 0], ["Li", "9b", 0.0065, 0.3886, 0.4619], ["Li", "9b", 0.0151, 0.7278, 0.5645], ["Nb", "3a", 0, 0, 0.3477], ["O", "9b", 0.0486, 0.6771, 0.095], ["O", "9b", 0.0549, 0.3531, 0.932]], "relaxed_in": "r²SCAN", "starting_structure": "a calculated one from the Materials Project"}, "ground_state": {"method": "r²SCAN", "program": "dft", "energy_above_hull_meV_per_atom": 39, "magnetic_order": "none"}, "notes_on_the_results": {"notes": ["The longitudinal e is largest in size along (x, y, z) = (0.20, 0.94, 0.29), at −0.65 C/m². Of that, +0.02 comes from the electrons with the atoms held, and −0.67 from the atoms' shifts, to which the vibration at 187 cm⁻¹ (62% O and 37% Li, by kinetic energy) gives −0.58.", "A plate's most nearly longitudinal thickness vibration has a coupling k² of up to 2.2%, with the plate's normal along (x, y, z) = (0.21, 0.94, 0.27). Along it, the static permittivity with the cell held is 12.7, and the stiffness against stretching is 163 GPa. A shear thickness vibration's k² is up to 7.0%, with the normal along (x, y, z) = (−0.31, 0.95, 0.05). Its motion is along (x, y, z) = (0.88, 0.26, 0.41), with an e of 0.62 C/m² in size and a stiffness at zero field of 46.5 GPa. The static permittivity along that normal is 12.5.", "In a film that its substrate holds in the plane, the transverse coefficient e₃₁,f, which is the charge on its faces for a stretch in the plane, is up to 0.86 C/m² in size, with the film's normal along (x, y, z) = (0.23, 0.97, 0.06). With that normal, e₃₁,f is +0.86 C/m² for a stretch along (x, y, z) = (0.96, −0.22, −0.15), against +0.26 for one across that. Of the +0.86, −0.04 comes from the electrons with the atoms held, and +0.90 from the atoms' shifts, to which the vibration at 187 cm⁻¹ (62% O and 37% Li, by kinetic energy) gives +0.78. The harvesting figure e₃₁,f²/ε is up to 6.5 GPa, with the normal along (x, y, z) = (0.23, 0.97, 0.05), where the film's relative permittivity is 12.9.", "In size, the largest longitudinal d is 6.9 pC/N, along (x, y, z) = (0.20, 0.94, 0.27). The largest voltage coefficient g of a plate with electrodes on its faces, which is d over the free crystal's permittivity, both along its normal, is 57.2 mV m/N, along (x, y, z) = (0.20, 0.95, 0.25). The largest shear coefficient of any cut is 13.4 pC/N in size, with the field along (x, y, z) = (−0.31, 0.95, 0.04), and the shear in a plane that contains the field. The hydrostatic coefficient, which is the polarisation that an equal pressure on all sides gives, is 0.4 pC/N in size. For a field along the polar axis, in whichever sense gives the larger result, the least of the three principal strain coefficients is −0.1 pC/N. That is no further from zero than its error of 0.8 pC/N, so its sign isn't settled."]}, "run_times": {"this_property": ["r²SCAN DFPT Γ-point phonons, permittivity and Born charges with their ground state (14 atoms, 4×4×4 k-mesh, further k-points of its own for the field's response): 20 s on 16 vCPUs (AMD EPYC).", "r²SCAN single point with Berry-phase polarisation, 5 runs (14 atoms, 5×5×5 k-mesh): 13 to 32 s each on 4 vCPUs (AMD EPYC), summing to 2.2 min.", "Together these used 14 vCPU-minutes."]}}